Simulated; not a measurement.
{"material": "amorphous SiO₂/largely crystalline HfO₂ with an oxide layer of 50% Pm and 50% Zr, at 3.6×10¹⁴ cations/cm²", "family": "thinner and thicker dipole layers between amorphous silica and largely crystalline hafnia", "design": {"dopant": "Pm", "codopant": "Zr", "share": 50, "cations": 4}, "added_cations_1e14_per_cm2": {"Pm": 1.81, "Zr": 1.81}, "method": "Learned potentials made this structure. NEP89 quenched the two films, and PET-MAD relaxed them, and then, with every mass set to 25 u, melted the middle of the stack at 5000 K, held it at 3200 K for 4.5 ps, cooled it to 1400 K in 9 ps and then to 100 K, and relaxed it. r²SCAN in our DFT code at 500 eV (PAW, Γ point, dipole correction) then relaxed it for up to 12 steps, towards 0.12 eV/Å. Atoms tagged 0 stayed where the potentials put them, and those tagged 2 moved as one body. The undoped stacks' and crystalline oxides' values were calculated beforehand in our DFT code, with the same PAW files. A threshold shift is the vacuum step of a blank, which is the same stack with a layer of HfO₂, less this stack's. The learned potential is poor for open 4f shells, so it melted La in place of Pm, and only the DFT relaxation tells the two apart. There Pm is trivalent, with its 4f electrons held in the core, so their levels are left out of the gap. The blank's layer has as many cations as this one. What HSE06 adds to the blank is taken from a blank with eight. No cell was tested for whether bonds still join the silica to the hafnia.", "check_against_measurements": "At this dose the method failed its check. With La, Al and Y, mean shifts from the blank were 0.165 V off, where predicting no shift gives 0.166, though the three came out in the measured order. From the stack with no layer, which wasn't the check's zero, they were 0.05 V off. The measured values were interpolated or scaled from other doses, and the other elements and quantities are unchecked at this one. No measured shift was compared for Pm. No measured shift was compared for Zr.", "limits": "There is no silicon channel, gate metal or fixed charge, and the layer was put at the interface by hand. The potentials have no explicit long-range electrostatics. PET-MAD's energies favour large dipoles more than r²SCAN's do, so it probably exaggerates differences between layers. The slab's free faces can set its gap. The melt's height is fixed by an assumed volume for each oxide, which the added thickness mostly repeats.", "note": "This is one small glass. Its step scatters from glass to glass by 0.6 to 1.2 V, depending on the layer, so only the mean of many is a prediction. A state's shares are as our DFT code divides it among the atoms, and another division would give other shares.", "caution": "Some of these results are doubtful; see the notes after them.", "zero_of_the_shifts": "The blank only adds HfO₂ to HfO₂, which should shift nothing, yet its vacuum step lies 0.21 ± 0.05 V from that of the stack with no layer, for an unknown cause. So the zero of these shifts is unsure by about that much, and those from the blank were mostly more negative than the measured ones.", "threshold_shift_of_all_cells_V": {"mean": -0.258, "standard_error": 0.069, "cells": 127, "mean_from_the_stack_with_no_layer": -0.045}, "r2SCAN": {"vacuum_step_hafnia_less_silica_eV": -2.531, "slab_gap_eV": 3.17, "highest_filled_state_shares": {"Si": 0.04, "O": 0.95, "Hf": 0.0, "Zr": 0.0, "Pm": 0.02}, "lowest_empty_state_shares": {"Si": 0.0, "O": 0.39, "Hf": 0.6, "Zr": 0.0, "Pm": 0.01}, "threshold_shift_V": 1.193, "largest_force_left_eV_per_angstrom": 0.057, "dopants": {"Pm": {"effective_coordination_number": 5.34, "oxygen_bond_angstrom": 2.414, "share_of_its_oxygens_on_Si": 0.77, "share_of_its_oxygens_on_Hf": 0.62}, "Zr": {"effective_coordination_number": 4.89, "oxygen_bond_angstrom": 2.057, "share_of_its_oxygens_on_Si": 0.6, "share_of_its_oxygens_on_Hf": 0.4}}, "Si_O_Si_bridges": 39, "oxygens_on_one_Si": 18, "O_O_bonds": 0}, "structure_from_the_learned_potentials": {"cell_angstrom": [10.5, 10.5, 28.0], "elements": "Si O O O O Si Si O O O Si O Si O O Si Si O Si Si O O O O O O O Si O O Si O O O O O O O Si O Si Si O O Si O Si O O O O Si O O O O Si O O O Si O O Si O O Si O O Si Si Si O O O O Hf O O Hf Hf O O O O O Hf O O O O O Hf O O O Hf O O O O O O Hf O O Hf Hf Hf O O O O O Hf O O Hf Hf Hf O O Hf O O Hf O O O O Hf Hf O O Hf O Hf O Hf Hf O Hf Hf O O Zr O Pm O O Pm O Zr O O", "tags": "11111010010010001101010101001101001111001001101010010010000111100101101111211121121112111212112221221111212212122111111222222121212211222212222211111111111", "positions_angstrom": [[8.972, 0.422, 12.224], [6.324, 7.601, 12.192], [2.493, 9.413, 11.855], [1.615, 0.714, 17.04], [9.23, 1.398, 13.49], [1.683, 9.349, 5.987], [9.22, 6.766, 9.692], [3.358, 4.165, 8.583], [4.925, 0.256, 5.745], [8.286, 7.938, 10.329], [9.61, 0.079, 6.172], [5.833, 0.377, 8.212], [4.789, 2.355, 10.903], [0.012, 7.313, 8.864], [5.95, 8.423, 5.416], [5.747, 9.278, 8.482], [7.72, 2.199, 10.07], [5.045, 3.933, 10.742], [7.364, 8.308, 6.26], [2.945, 1.848, 13.377], [2.105, 6.207, 7.831], [1.026, 4.775, 12.812], [8.967, 1.576, 5.994], [3.511, 0.805, 14.51], [4.511, 8.769, 7.536], [5.709, 8.706, 9.989], [7.072, 8.589, 7.843], [4.584, 9.181, 5.942], [7.697, 9.999, 12.467], [1.704, 1.274, 12.466], [1.116, 0.447, 8.292], [4.226, 2.152, 12.429], [8.209, 4.13, 6.684], [3.106, 8.949, 5.264], [8.872, 8.047, 14.02], [2.421, 7.235, 14.396], [6.213, 1.64, 10.512], [6.293, 0.297, 14.818], [8.014, 2.541, 6.916], [8.266, 6.064, 8.584], [6.738, 7.593, 10.646], [0.682, 6.831, 7.459], [0.907, 7.991, 6.381], [8.809, 1.284, 10.847], [4.697, 10.234, 14.686], [1.533, 2.036, 8.277], [6.806, 1.491, 15.866], [8.243, 2.182, 8.488], [1.478, 5.093, 10.217], [2.145, 10.183, 7.299], [6.48, 2.259, 6.508], [1.357, 10.443, 11.495], [10.131, 0.107, 7.729], [10.202, 5.732, 6.803], [2.206, 2.948, 14.357], [7.892, 6.78, 6.09], [8.597, 5.654, 7.034], [3.987, 2.076, 7.317], [8.492, 9.428, 5.852], [9.649, 5.794, 10.917], [9.304, 5.521, 15.748], [3.564, 6.517, 10.022], [7.668, 3.735, 10.599], [5.31, 1.259, 6.949], [0.48, 10.253, 5.293], [3.603, 1.894, 9.903], [3.064, 2.584, 8.516], [1.181, 0.09, 9.884], [4.868, 9.289, 13.432], [2.675, 5.5, 9.15], [6.436, 4.664, 11.152], [0.674, 5.674, 11.516], [6.459, 2.976, 15.399], [3.978, 5.268, 14.427], [2.004, 9.235, 20.922], [9.142, 9.342, 17.739], [5.441, 9.442, 17.955], [8.34, 1.19, 16.417], [9.002, 9.235, 20.92], [1.716, 1.759, 18.678], [1.896, 6.31, 18.404], [3.754, 8.909, 22.735], [4.172, 0.021, 19.03], [2.162, 7.922, 17.091], [6.84, 7.933, 18.5], [2.0, 1.262, 20.72], [0.316, 7.986, 13.91], [0.261, 5.082, 19.06], [0.437, 9.497, 15.313], [5.503, 3.983, 20.921], [5.294, 5.504, 16.729], [9.004, 3.987, 20.924], [3.943, 7.094, 15.866], [7.048, 0.056, 19.099], [3.753, 1.216, 22.675], [0.252, 6.468, 22.685], [3.755, 10.348, 21.204], [0.37, 7.764, 18.775], [7.254, 6.467, 22.68], [2.004, 3.987, 20.919], [4.42, 7.712, 17.93], [5.731, 7.213, 14.867], [3.585, 2.598, 18.657], [5.426, 1.95, 18.82], [0.256, 3.657, 22.734], [5.754, 1.011, 17.089], [5.503, 7.762, 22.311], [0.252, 10.35, 21.205], [5.557, 6.179, 18.545], [7.252, 3.657, 22.736], [3.697, 5.466, 19.138], [0.252, 8.91, 22.734], [9.001, 1.263, 20.724], [9.658, 4.006, 16.31], [2.021, 5.044, 14.59], [2.284, 5.413, 16.624], [7.949, 5.52, 14.958], [8.825, 0.862, 18.456], [8.858, 7.548, 18.715], [9.002, 7.763, 22.311], [9.004, 6.514, 20.726], [3.755, 6.467, 22.683], [5.503, 2.511, 22.31], [5.501, 1.262, 20.724], [0.253, 1.217, 22.677], [9.063, 4.142, 18.294], [7.251, 8.908, 22.735], [10.3, 2.483, 18.42], [5.501, 6.51, 20.727], [4.5, 9.331, 16.054], [9.003, 2.512, 22.31], [2.002, 7.764, 22.314], [10.379, 9.988, 12.127], [7.408, 5.288, 19.091], [0.254, 5.102, 21.211], [5.504, 9.233, 20.918], [3.754, 5.1, 21.209], [7.254, 1.216, 22.681], [0.775, 9.313, 17.327], [7.254, 5.099, 21.209], [2.002, 6.514, 20.73], [2.003, 2.512, 22.306], [7.254, 10.35, 21.207], [3.753, 3.658, 22.734], [7.548, 2.646, 18.595], [6.973, 8.616, 13.722], [9.044, 6.199, 17.252], [0.105, 1.569, 15.093], [0.091, 6.18, 14.998], [0.972, 7.195, 12.098], [3.648, 7.563, 12.044], [6.424, 6.047, 10.312], [6.06, 4.943, 14.721], [6.403, 4.809, 12.756], [0.334, 0.11, 19.114]]}, "structure_after_r2SCAN": {"cell_angstrom": [10.5, 10.5, 28.0], "elements": "Si O O O O Si Si O O O Si O Si O O Si Si O Si Si O O O O O O O Si O O Si O O O O O O O Si O Si Si O O Si O Si O O O O Si O O O O Si O O O Si O O Si O O Si O O Si Si Si O O O O Hf O O Hf Hf O O O O O Hf O O O O O Hf O O O Hf O O O O O O Hf O O Hf Hf Hf O O O O O Hf O O Hf Hf Hf O O Hf O O Hf O O O O Hf Hf O O Hf O Hf O Hf Hf O Hf Hf O O Zr O Pm O O Pm O Zr O O", "tags": "11111010010010001101010101001101001111001001101010010010000111100101101111211121121112111212112221221111212212122111111222222121212211222212222211111111111", "positions_angstrom": [[8.905, 0.511, 12.142], [6.352, 7.534, 12.134], [2.167, 9.348, 12.188], [1.734, 0.9, 16.651], [9.109, 1.457, 13.423], [1.683, 9.349, 5.987], [9.22, 6.766, 9.679], [3.358, 4.165, 8.583], [4.925, 0.256, 5.745], [8.286, 7.945, 10.305], [9.61, 0.079, 6.172], [5.833, 0.377, 8.212], [4.831, 2.396, 10.814], [0.012, 7.313, 8.864], [5.95, 8.423, 5.416], [5.747, 9.278, 8.482], [7.744, 2.264, 10.031], [5.06, 3.952, 10.521], [7.364, 8.308, 6.26], [3.027, 1.956, 13.299], [2.105, 6.207, 7.831], [0.984, 4.645, 12.702], [8.967, 1.576, 5.994], [3.661, 0.902, 14.366], [4.511, 8.769, 7.536], [5.682, 8.741, 9.998], [7.072, 8.589, 7.843], [4.584, 9.181, 5.942], [7.655, 10.034, 12.208], [1.746, 1.363, 12.422], [1.116, 0.447, 8.292], [4.277, 2.297, 12.346], [8.209, 4.13, 6.684], [3.106, 8.949, 5.264], [9.075, 8.204, 13.728], [2.564, 7.437, 14.15], [6.265, 1.679, 10.513], [6.449, 0.369, 14.492], [8.014, 2.541, 6.916], [8.266, 6.064, 8.584], [6.731, 7.61, 10.585], [0.682, 6.831, 7.459], [0.907, 7.991, 6.381], [8.879, 1.422, 10.804], [4.844, 10.319, 14.405], [1.533, 2.036, 8.277], [6.995, 1.575, 15.505], [8.243, 2.182, 8.488], [1.439, 4.978, 10.106], [2.145, 10.183, 7.299], [6.48, 2.259, 6.508], [1.324, 10.518, 11.509], [10.131, 0.107, 7.729], [10.202, 5.732, 6.803], [2.316, 3.058, 14.278], [7.892, 6.78, 6.09], [8.597, 5.654, 7.034], [3.987, 2.076, 7.317], [8.492, 9.428, 5.852], [9.645, 5.803, 10.909], [9.504, 5.659, 15.331], [3.528, 6.5, 10.068], [7.683, 3.828, 10.432], [5.31, 1.259, 6.949], [0.48, 10.253, 5.293], [3.627, 1.861, 9.879], [3.064, 2.584, 8.516], [1.29, 0.054, 9.89], [4.92, 9.344, 13.17], [2.675, 5.5, 9.15], [6.42, 4.717, 10.934], [0.688, 5.572, 11.414], [6.626, 3.071, 15.095], [4.085, 5.509, 14.064], [2.196, 9.35, 20.537], [9.31, 9.462, 17.374], [5.612, 9.534, 17.638], [8.527, 1.316, 16.095], [9.195, 9.35, 20.536], [1.907, 1.902, 18.29], [2.084, 6.492, 18.079], [3.947, 9.023, 22.35], [4.33, 0.121, 18.681], [2.35, 8.105, 16.782], [7.022, 8.032, 18.123], [2.192, 1.377, 20.336], [0.562, 8.27, 13.51], [0.442, 5.209, 18.681], [0.581, 9.725, 14.994], [5.695, 4.098, 20.536], [5.426, 5.503, 16.424], [9.196, 4.101, 20.539], [4.071, 7.235, 15.568], [7.235, 0.17, 18.737], [3.945, 1.33, 22.29], [0.444, 6.583, 22.301], [3.947, 10.462, 20.819], [0.525, 7.886, 18.408], [7.446, 6.581, 22.295], [2.197, 4.101, 20.534], [4.581, 7.797, 17.634], [5.95, 7.328, 14.747], [3.783, 2.697, 18.258], [5.635, 2.074, 18.432], [0.448, 3.772, 22.349], [5.962, 1.086, 16.744], [5.695, 7.877, 21.926], [0.445, 10.464, 20.82], [5.741, 6.269, 18.178], [7.444, 3.772, 22.351], [3.884, 5.564, 18.787], [0.445, 9.025, 22.349], [9.193, 1.378, 20.339], [9.909, 4.132, 15.881], [2.124, 5.188, 14.33], [2.467, 5.587, 16.32], [8.131, 5.602, 14.56], [9.005, 0.972, 18.097], [9.031, 7.646, 18.323], [9.195, 7.878, 21.927], [9.197, 6.629, 20.342], [3.947, 6.581, 22.298], [5.695, 2.626, 21.925], [5.693, 1.376, 20.34], [0.445, 1.331, 22.292], [9.259, 4.266, 17.885], [7.444, 9.023, 22.35], [10.469, 2.609, 18.032], [5.693, 6.624, 20.342], [4.683, 9.427, 15.779], [9.196, 2.626, 21.925], [2.195, 7.878, 21.93], [10.321, 10.1, 12.056], [7.62, 5.414, 18.717], [0.446, 5.216, 20.827], [5.696, 9.348, 20.534], [3.946, 5.215, 20.825], [7.446, 1.33, 22.297], [0.938, 9.475, 16.95], [7.446, 5.213, 20.824], [2.194, 6.629, 20.345], [2.196, 2.626, 21.922], [7.447, 10.464, 20.823], [3.945, 3.772, 22.35], [7.72, 2.772, 18.228], [7.159, 8.63, 13.549], [9.203, 6.29, 16.852], [0.187, 1.774, 14.819], [0.291, 6.386, 14.669], [1.172, 7.055, 11.909], [3.684, 7.646, 11.968], [6.351, 6.115, 10.137], [6.207, 5.048, 14.467], [6.411, 4.82, 12.531], [0.533, 0.237, 18.738]]}, "notes_on_the_results": {"known_limit": "Where our DFT code holds a lanthanide's 4f shell in the core, it uses pslibrary's PAW files with an added f projector. That projector was set by agreement with VASP, so a repeat in VASP isn't wholly independent. "}, "run_times": ["melt and quench of 2 cells with the learned potential PET-MAD, 64 runs (155 atoms): 2,363 to 4,359 s each on 4 vCPUs (AMD EPYC, Intel Xeon).", "r²SCAN relaxation in our DFT code, 127 runs (155 atoms): 109 to 729 s each on 16 vCPUs (AMD EPYC, Intel Xeon).", "HSE06 single point in our DFT code, 4 runs (155 atoms): 402 to 594 s each on 16 vCPUs (AMD EPYC)."]}